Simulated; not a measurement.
{"formula": "CaEuPBr", "space_group": "R3m", "property": "Mössbauer parameters", "of": {"nucleus": "151Eu"}, "method": {"name": "r²SCAN+rVV10", "program": "dft", "known_error": "In our tests its isomer shifts missed 26 measured ones by 1.3 mm/s on average, of a range of 14."}, "notes": ["The parameters are for atoms at rest. Velocities are for the γ ray of 21.54 keV. The coupling is eQVzz, for the ground level's tabulated quadrupole moment Q of +903 mb (Stone, IAEA, INDC(NDS)-0833, 2021).", "The isomer shift is against EuF₃, from the density at the nucleus by a straight line that is fitted to the measured shifts of 26 sites. It spreads the shifts of Eu(II) about half as widely again as they are measured. For Eu(III) it has held only in oxides and a fluoride. Beside Cl and Br, r²SCAN left that ion partly divalent, and its shift 4 mm/s too low. We haven't compared this nucleus's calculated couplings with measured ones.", "Spin–orbit coupling is left out, which can move the gradients at and beside Eu. In our tests it moved some heavy elements' by next to nothing, and Bi's in Bi₂Se₃ by over half.", "The gradients are those of the magnetic state, whose order, uneven filling of the orbitals or slight distortion can give a site a gradient or an asymmetry that the structure's symmetry forbids.", "In a metal, Eu that is really trivalent or of intermediate valence can come out too nearly divalent, with a shift that is several mm/s too low.", "The remaining notes are on the crystal's structure and ground state.", "r²SCAN can make the volume of a compound of divalent Eu 5% too small."], "caution": "The crystal's structure or ground state is in some doubt; see the notes after the results.", "values": {"sites": {"Eu": {"isomer_shift_mm_per_s": -10.2, "quadrupole_coupling_mm_per_s": 7.65, "Vzz_1e21_V_per_m2": 6.09, "asymmetry": 0, "Vzz_axis": "along c"}}}, "structure": {"cell": {"a": 4.25, "c": 21.191}, "sites": [["Ca", "3a", 0, 0, 0], ["Eu", "3a", 0, 0, 0.4736], ["P", "3a", 0, 0, 0.7343], ["Br", "3a", 0, 0, 0.239]], "relaxed_in": "r²SCAN+rVV10", "starting_structure": "a calculated one from the Open Quantum Materials Database"}, "ground_state": {"method": "r²SCAN+rVV10", "program": "dft", "energy_above_hull_meV_per_atom": 8, "magnetic_order": "ferromagnetic", "kind_of_order_is_decided_in_this_method": false}, "notes_on_the_results": {"notes": ["No hyperfine field is given, since in our tests at Eu and Gd its contact part was 3 to 8 times the whole measured field.", "The remaining notes are on the crystal's structure and ground state.", "The magnetic order is undecided, since the lowest states are too close to rank with confidence.", "r²SCAN puts europium's filled 4f states too high, which often closes a gap, and then makes its magnetic order unreliable. In that functional the crystal's electrons nearly fill whole bands, so the real one may well be a semiconductor.", "r²SCAN+rVV10 can choose the wrong magnetic order in a metal."]}, "run_times": {"this_property": ["r²SCAN+rVV10 single point with electric field gradients, 2 runs (4 atoms, spin-polarised): 62 s (4,000 k-points) and 2.4 min (8,788 k-points) on 16 vCPUs (Intel Xeon)."]}}